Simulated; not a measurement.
{"formula": "C15H15Cl5Cu5N3S3", "space_group": "Cm", "property": "band gap under pressure", "method": {"name": "r²SCAN+rVV10, from cells of slightly less and more volume with the shape and atoms relaxed, at 0 K", "program": "dft", "known_error": "In our tests of r²SCAN on nine mostly stiff crystals without moments, the gap's dE/d ln V was on average 1.0 eV from the measured one and its dE/dP 7 meV per GPa, though a soft crystal's error per GPa can be many times that."}, "notes": ["Its molecules, chains or layers are only weakly bound to one another, so the modulus, and any slope per GPa, is rough.", "The remaining notes are on the crystal's structure and ground state.", "r²SCAN binds monovalent Cu in halides too weakly against divalent Cu and the metal, by 0.3 to 0.5 eV for each Cu atom in our tests against measurement. So it makes the real CuCl, CuBr and CuI unstable, and halides with less Cu too stable.", "r²SCAN+rVV10 puts Cu's and Ag's filled d levels too high, so such a compound's gap is typically 0.6 to 1.1 eV too narrow, and can close."], "caution": "Some of these results are doubtful; see the notes after them.", "structure": {"cell": {"a": 10.654, "b": 20.522, "c": 5.275, "beta": 107}, "sites": [["N", "2a", 0, 0, 0], ["N", "4b", 0.0169, 0.2301, 0.3301], ["H", "2a", 0.0693, 0, 0.9009], ["H", "4b", 0.0181, 0.1909, 0.4514], ["H", "4b", 0.1515, 0.1851, 0.1748], ["H", "4b", 0.1674, 0.281, 0.8933], ["H", "4b", 0.3294, 0.3949, 0.2508], ["H", "4b", 0.3806, 0.123, 0.1966], ["H", "4b", 0.3814, 0.2226, 0.4742], ["H", "4b", 0.4954, 0.3997, -0.0033], ["Cu", "2a", 0.5032, 0, 0.061], ["Cu", "4b", 0.1904, 0.4086, 0.6488], ["Cu", "4b", 0.3326, 0.0626, 0.6409], ["C", "2a", 0.8156, 0, 0.2699], ["C", "4b", 0.0257, 0.3373, 0.0257], ["C", "4b", 0.0952, 0.2291, 0.1712], ["C", "4b", 0.1017, 0.282, 0.0162], ["C", "4b", 0.3625, 0.4413, 0.1962], ["C", "4b", 0.4409, 0.2182, 0.3404], ["C", "4b", 0.4424, 0.1643, 0.1883], ["C", "4b", 0.4554, 0.4427, 0.0619], ["S", "2a", 0.694, 0, 0.4351], ["S", "4b", 0.0338, 0.4074, 0.8429], ["Cl", "2a", 0.33, 0, 0.2697], ["Cl", "4b", 0.1519, 0.1054, 0.6812], ["Cl", "4b", 0.3167, 0.3226, 0.6618]], "relaxed_in": "r²SCAN+rVV10", "starting_structure": "a measured one from the Crystallography Open Database"}, "values": {"gap_slope_with_pressure_meV_per_GPa": 12.7, "gap_slope_with_log_volume_eV": -0.28, "least_direct_gap_slope_with_log_volume_eV": 0.2, "hydrostatic_bulk_modulus_GPa": 21.7}, "ground_state": {"method": "r²SCAN+rVV10", "program": "dft", "energy_above_hull_meV_per_atom": 190, "band_gap_eV": 1.62, "magnetic_order": "none"}, "notes_on_the_results": {"notes": ["With 2% less and more volume (steps of 0.02 in ln V), and the shape and atoms relaxed, the pressure changes by +0.47 and −0.40 GPa, which is a bulk modulus of 21.7 GPa. Each 1% of volume changes a by 0.24%, b by 0.28% and c by 0.28%, and the angles too.", "The r²SCAN+rVV10 gap changes by +5 meV when squeezed and by −6 meV when stretched, so dE/d ln V is −0.28 eV and dE/dP is 12.7 meV per GPa.", "The least direct gap changes by −7 meV when squeezed and by +1 meV when stretched, so its dE/d ln V is 0.20 eV and its dE/dP is −9.4 meV per GPa. The two sides differ, so that slope is rough.", "A slope of under 1 eV in the volume is within the method's error, so even its sign is unsure.", "The remaining notes are on the crystal's structure and ground state.", "Its volume ends 6% smaller than in the measured structure from which it began. The calculation leaves out thermal and zero-point expansion."]}, "run_times": {"this_property": ["r²SCAN+rVV10 relaxation in a fixed cell, 7 runs (46 atoms, 72 k-points): from 34 s (1 step) to 2.0 min (8 steps) on 16 vCPUs (AMD EPYC), summing to 9.3 min.", "r²SCAN+rVV10 single point with band energies, 3 runs (46 atoms, 20 k-points, bands at 54 k-points): 29 to 38 s each on 16 vCPUs (AMD EPYC), summing to 97 s.", "Together these used 2.9 vCPU-hours."]}}